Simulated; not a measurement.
{"material": "HfO2 with La on 6.25% of the cation sites and P on 6.25% of the cation sites, stress-free", "series": ["HfO2 with 2 La on cation sites and 2 X on cation sites, in a cell of 32 formula units, stress-free: the element X changes", "Fluorite oxides with 2 La on cation sites and 2 P on cation sites, in a cell of 32 formula units, stress-free: the host changes", "HfO2 with 2 X on cation sites and 2 P on cation sites, in a cell of 32 formula units, stress-free: the element X changes", "HfO2 with n La on cation sites and n P on cation sites, in a cell of 32 formula units, stress-free: the number n changes"], "method": "Plane-wave PAW DFT in our DFT code, with static nuclei, in a neutral periodic cell of 32 formula units, Hf28La2P2O64. Structures were searched with the learned potential PET-MAD, which also proposed the steps, and relaxed on r²SCAN+rVV10's forces at the k-point (¼, ¼, ¼). Values in r²SCAN, PBEsol and LDA are each relaxed again in that functional, on its own lattice, and HSE06's are single points on the r²SCAN+rVV10 structures. Energies, gaps and charges are taken on four k-points that include Γ, after a search for lower electronic states, which also tries spin in the main method, and in the others if the gap is narrow. A gap is between the last filled and the first empty level there, a defect's included. The smooth cutoff is centred at 570 eV, or 510 eV in HSE06. The cell's edges are free and its angles held. The polar phase's long axis is a, its polar and spacer layers alternate along b, and its polar axis is c. Space groups are those of the pure oxides. The starting state was tested for a plateau by relaxing its atoms further, towards 0.001 eV/Å, and then its cell if they moved, and any fall of over 0.5 meV per formula unit was kept. The reversed states and any minimum on a route weren't tested so. The cations are in one fixed quasi-random arrangement. Coordinations are Hoppe's effective ones, with their weighted bond lengths. The dopants' and vacancies' sites aren't searched again in the reversed state, so it can differ in energy. Uniform reversal is a climbing elastic band on which the rows of anions along c are held in step, as is the ions' net shift along a and b. The atoms are otherwise free. A barrier is its top over the starting state. That top wasn't tested for a second unstable direction, so a lower way may lie beside it. The polarisation is half the charge that a reversal moves along c, by Berry phases. Those phases, and the images' and the reversed state's energies, are at (¼, ¼, ¼). The steepest slope is the field along c at which the band's own path would run downhill throughout. Nothing is relaxed in a field, so it only estimates the intrinsic coercive field. Real films switch by nuclei and moving walls, at lower fields. The free path holds no atoms, and its barrier depends on the cell's size. It was searched with PET-MAD, on which its way between the saddles rests. The other methods have only the saddle that is highest in the main one.", "known_errors": ["The checks against measurements give mean differences, for r²SCAN+rVV10 unless another method is named. Our marks were set beforehand. A value's is in brackets, and changes between compositions or stresses have to be within 50% of their size, with 80% going the right way.", "The polarisation by the tetragonal route, against spontaneous ones inferred from Y-doped HfO2 films: 12% off on 3 values (mark 20%). This met our marks.", "That polarisation, against √3 times the remanent one of (111) HfO2 films with Ce, Y or Zr: 2.1 times as large on 5 values (mark 20%); the changes are 46% off; 2 of 2 go the right way. This missed our marks. A remanent value counts only the part of a film that is polar and switches.", "The steepest slope of a uniform reversal's energy against its polarisation, on the route where it's least, against the coercive fields along c of (111) HfO2 films with Ce, Y or Zr: 7.7 times as large on 5 values (mark 50%). This missed our marks. Films switch by nuclei and moving walls.", "Barriers have no measured values. Other dopants weren't checked, nor the effects of vacancies or strain.", "VASP's r²SCAN+rVV10 differs by 4% on 22 barriers (of 74 meV per formula unit on average).", "In undoped crystals, on 24 barriers (of 106 meV per formula unit on average), the differences from the RPA are 5% for r²SCAN+rVV10, 7% for r²SCAN, 5% for PBEsol, 9% for LDA and 12% for HSE06.", "The free path is searched twice, the second time harder, and the lower sound one is kept. ", "Our DFT code warns that the Berry phases' mesh is coarse, but 2×2×4 k-points changed 15 polarisations by 0.3% at most.", "Another quasi-random arrangement of the dopants changed 48 uniform barriers by 11% on average, and 37 meV per formula unit at most."], "doubts": ["Some of these results are doubtful; see the notes after them."], "starting_state": {"r²SCAN+rVV10": {"a_b_c_A": [5.278, 5.078, 5.12], "volume_per_cation_site_A3": 34.31, "by_element": {"La": {"coordination": 6.7, "bond_A": 2.392, "bader_charge_e": 2.16}, "Hf": {"coordination": 6.3, "bond_A": 2.118, "bader_charge_e": 2.73}, "P": {"coordination": 4.0, "bond_A": 1.553, "bader_charge_e": 3.86}, "O": {"coordination": 2.9, "bond_A": 2.049, "bader_charge_e": -1.38}}, "mean_anion_shifts_from_fluorite_A": {"tetragonal_along_a": 0.366, "polar_along_c": 0.206, "antipolar_along_c": 0.237}}, "gap_eV": {"r²SCAN+rVV10": 4.7, "HSE06": 5.86}}, "uniform_reversal": {"by the tetragonal structure": {"motion": "The threefold oxygens go back through their fluorite sites, and the same layers end polar.", "barrier_meV_per_formula_unit": {"r²SCAN+rVV10": 50.0, "r²SCAN": 49.3, "HSE06": 48.8}, "polarisation_uC_per_cm2": {"r²SCAN+rVV10": 36.0, "r²SCAN": 34.0, "LDA": 38.1}, "reversed_state's_energy_meV_per_formula_unit": {"r²SCAN+rVV10": -27.4, "r²SCAN": -28.6, "LDA": -22.5}, "no_field": "In r²SCAN+rVV10, r²SCAN and LDA the band takes another way, or is too irregular for one.", "r²SCAN+rVV10": {"tetragonal_minimum": "none, so the band may pass by other structures", "anions'_mean_travel_against_the_cations_A": 0.401, "effective_charge_of_an_anion_over_that_travel_e": -1.92, "images": {"charge_switched_uC_per_cm2": [0.0, 2.9, 5.3, 4.5, 7.5, 11.2, 14.8, 13.9, 15.3, 19.0, 19.4, 20.4, 22.9, 26.1, 28.4, 29.3, 31.7, 38.5, 44.6, 50.2, 55.4, 60.1, 64.0, 67.0, 70.2, 72.1], "energy_meV_per_formula_unit": [0.0, 3.8, 19.8, 29.1, 25.2, 23.9, 24.7, 24.2, 6.8, 2.5, 3.3, 10.7, 24.4, 49.9, 25.9, 20.2, 23.0, 23.0, 25.5, 26.5, 24.0, 19.5, 15.8, 27.5, -13.7, -27.4], "largest_force_left_eV_per_A": 0.08}}, "top": {"r²SCAN+rVV10": {"a_b_c_A": [5.275, 5.144, 5.055], "volume_per_cation_site_A3": 34.3, "by_element": {"La": {"coordination": 7.6, "bond_A": 2.421, "bader_charge_e": 2.17}, "Hf": {"coordination": 6.1, "bond_A": 2.114, "bader_charge_e": 2.73}, "P": {"coordination": 3.6, "bond_A": 1.544, "bader_charge_e": 3.79}, "O": {"coordination": 2.8, "bond_A": 2.054, "bader_charge_e": -1.38}}, "mean_anion_shifts_from_fluorite_A": {"tetragonal_along_a": 0.33, "polar_along_c": 0.053, "antipolar_along_c": -0.044}}, "gap_eV": {"r²SCAN+rVV10": 4.64, "HSE06": 5.82}}}, "with the layers changing roles": {"motion": "The spacer layers turn polar as the polar ones turn into spacers. Halfway is the Pbcn structure, or the tetragonal one where the antipolar shift vanishes.", "no_band_to_a_reversed_state": "In r²SCAN+rVV10 the reversed state relaxed to a structure nearer to the tetragonal phase. It ended 0.39 Å rms from the pure tetragonal phase, with 3 atoms over 0.7 Å from its sites, and 15% of the way to the antipolar phase."}, "across the cation planes": {"motion": "The threefold oxygens go on through a plane of cations, by the Pbcm structure. That moves charge the opposite way to the other two routes.", "no_band_to_a_reversed_state": "In r²SCAN+rVV10 the reversed state distorted past our own limits for counting it as that phase, or changed its variant. It ended 0.30 Å rms from the pure polar phase, with 4 atoms over 0.7 Å from its sites, and 17% of the way to the monoclinic phase."}}, "lowest_free_path_found": {"search": "PET-MAD relaxed 6 paths, towards 1 reversed state. The one that was kept, by its r²SCAN+rVV10 top, began as the route by the tetragonal structure, taken as a moving front. It has 4 high summits in PET-MAD, of which r²SCAN+rVV10 refined 2.", "barrier_meV_per_formula_unit": {"r²SCAN+rVV10": 22.1, "r²SCAN": 24.3, "LDA": 13.4, "HSE06": 26.5}, "PET-MAD": {"deepest_well_on_the_way_under_both_polar_states_meV_per_formula_unit": 2}, "r²SCAN+rVV10": {"barrier_eV_per_cell": 0.71, "barrier_over_the_lowest_uniform_one": 0.44, "rows_of_oxygen_at_the_top": {"under a fifth of the way": 8, "on their way": 0, "over four fifths of the way": 0}}, "top": {"r²SCAN+rVV10": {"a_b_c_A": [5.292, 5.068, 5.093], "volume_per_cation_site_A3": 34.15, "by_element": {"La": {"coordination": 6.9, "bond_A": 2.395, "bader_charge_e": 2.16}, "Hf": {"coordination": 6.2, "bond_A": 2.114, "bader_charge_e": 2.73}, "P": {"coordination": 3.9, "bond_A": 1.581, "bader_charge_e": 3.77}, "O": {"coordination": 2.9, "bond_A": 2.052, "bader_charge_e": -1.38}}, "mean_anion_shifts_from_fluorite_A": {"tetragonal_along_a": 0.364, "polar_along_c": 0.191, "antipolar_along_c": 0.186}}, "gap_eV": {"r²SCAN+rVV10": 4.5, "HSE06": 5.62}}}, "changes": {"from": "HfO2, stress-free", "the barrier to uniform reversal by the tetragonal structure, in meV per formula unit": {"r²SCAN+rVV10": -35.6, "r²SCAN": -35.3, "HSE06": -31.4, "methods_agree_on_the_sign": "yes among these, but the polar phase isn't kept in PBEsol"}, "the barrier on the lowest free path found, in meV per formula unit": {"r²SCAN+rVV10": -38.8, "r²SCAN": -41.1, "LDA": -46.3, "methods_agree_on_the_sign": "yes among these, but the polar phase isn't kept in PBEsol", "note": "The two paths lead to different reversed states, by different routes, which the methods can rank differently."}, "the polarisation that reverses by the tetragonal structure, in μC/cm²": {"r²SCAN+rVV10": -17.9, "r²SCAN": -18.2, "LDA": -18.8, "methods_agree_on_the_sign": "yes among these, but the polar phase isn't kept in PBEsol"}}, "r²SCAN+rVV10_structure_at_the_top_by_the_tetragonal_structure": {"cell_A": [[10.55, 0.0, 0.0], [0.0, 10.289, 0.0], [0.0, 0.0, 10.11]], "fractional_positions": {"La": "0.0067 0.9834 0.0110; 0.5060 0.5130 0.5217", "Hf": "0.9999 0.0131 0.5077; 0.9732 0.2361 0.2677; 0.0174 0.2565 0.7499; 0.9880 0.4871 0.0000; 0.0069 0.5168 0.5079; 0.9853 0.7429 0.2624; 0.0307 0.7546 0.7600; 0.2589 0.0124 0.2619; 0.2509 0.0112 0.7540; 0.2549 0.2376 0.0031; 0.2626 0.2682 0.5048; 0.2470 0.4980 0.7757; 0.2560 0.7437 0.0279; 0.2511 0.7651 0.4902; 0.4941 0.0141 0.0321; 0.4947 0.0132 0.5011; 0.5208 0.2591 0.2709; 0.5145 0.2388 0.7736; 0.4924 0.5176 0.0124; 0.5178 0.7492 0.2725; 0.7479 0.9890 0.2621; 0.7450 0.9838 0.7632; 0.7568 0.2260 0.0073; 0.7593 0.2534 0.5284; 0.7536 0.5015 0.2575; 0.7412 0.4811 0.7716; 0.7453 0.7319 0.9886; 0.7662 0.7426 0.5124", "P": "0.1939 0.4550 0.2181; 0.4844 0.8144 0.7399", "O": "0.1447 0.1328 0.1471; 0.0944 0.1679 0.4034; 0.1618 0.1456 0.6386; 0.1183 0.1355 0.8801; 0.0759 0.3778 0.1627; 0.1807 0.4314 0.3691; 0.1035 0.3954 0.6390; 0.1454 0.3795 0.9064; 0.1684 0.5905 0.1606; 0.0952 0.6675 0.4077; 0.1880 0.6453 0.6461; 0.0924 0.6202 0.8952; 0.1133 0.8306 0.1489; 0.1539 0.9174 0.4004; 0.0934 0.9049 0.6495; 0.1714 0.8635 0.8814; 0.3960 0.1516 0.1424; 0.3447 0.1186 0.4011; 0.4050 0.1333 0.6402; 0.3566 0.1122 0.8937; 0.3057 0.3953 0.1421; 0.4057 0.3498 0.3897; 0.3433 0.3919 0.6388; 0.3978 0.3606 0.8913; 0.4161 0.6684 0.1212; 0.3720 0.6569 0.3923; 0.4547 0.6790 0.6959; 0.3348 0.6034 0.9086; 0.3351 0.9120 0.1044; 0.4032 0.8933 0.3632; 0.3495 0.8840 0.6291; 0.4169 0.8755 0.8605; 0.6398 0.1269 0.1414; 0.6040 0.1236 0.3911; 0.6586 0.1191 0.6438; 0.6006 0.0979 0.8894; 0.5764 0.3952 0.1454; 0.6681 0.3649 0.3823; 0.6136 0.3566 0.6482; 0.6518 0.3416 0.8904; 0.6557 0.6291 0.1351; 0.6295 0.6305 0.3771; 0.6895 0.6139 0.6338; 0.6110 0.5907 0.8892; 0.5942 0.8854 0.1401; 0.6498 0.8738 0.3981; 0.5764 0.8865 0.6436; 0.6410 0.8348 0.8558; 0.8792 0.1090 0.1510; 0.8468 0.1224 0.3949; 0.9099 0.1415 0.6375; 0.8440 0.0962 0.8893; 0.8339 0.3566 0.1374; 0.9155 0.3798 0.3893; 0.8597 0.3881 0.6370; 0.9019 0.3434 0.8909; 0.9105 0.5974 0.1501; 0.8609 0.6187 0.3911; 0.9296 0.6483 0.6322; 0.8469 0.5857 0.9032; 0.8358 0.8467 0.1406; 0.9033 0.8817 0.3788; 0.8386 0.8960 0.6175; 0.8900 0.8356 0.8722"}}, "notes_on_the_results": {"doubts": ["The cell that is listed as the polar phase is strongly distorted, and lies 25% of the way to the tetragonal phase. The other energies count from it.", "In PBEsol, the polar phase distorted past our own limits for counting it as that phase, or changed its variant. It ended 0.33 Å rms from the pure polar phase, with 6 atoms over 0.7 Å from its sites, and 26% of the way to the tetragonal phase."]}, "run_times": ["tighter r²SCAN+rVV10 relaxations of the phases in our DFT code, 9 runs (96 atoms): 79 to 118 s each on 8 vCPUs (AMD EPYC 9755).", "one route's r²SCAN+rVV10 relaxations and elastic bands in our DFT code, with starts and steps from PET-MAD, 3 runs (96 atoms): 413 to 10,290 s each on 8 vCPUs (AMD EPYC 9755).", "a search for paths with PET-MAD, and its r²SCAN+rVV10 saddles in our DFT code, 2 runs (96 atoms): 897 to 954 s each on 16 vCPUs (AMD EPYC 9755).", "r²SCAN+rVV10 single points in our DFT code, with a search for lower electronic states and Bader charges (96 atoms): 2,152 s on 8 vCPUs (AMD EPYC 9755).", "the phases, bands and saddle relaxed again in r²SCAN, in our DFT code, with steps from PET-MAD (96 atoms): 2,145 s on 8 vCPUs (AMD EPYC 9755).", "tighter r²SCAN relaxations of the phases in our DFT code (96 atoms): 485 s on 8 vCPUs (AMD EPYC 9755).", "r²SCAN single points in our DFT code, with a search for lower electronic states (96 atoms): 929 s on 8 vCPUs (AMD EPYC 9755).", "the phases, bands and saddle relaxed again in PBEsol, in our DFT code, with steps from PET-MAD (96 atoms): 214 s on 8 vCPUs (AMD EPYC 9755).", "tighter PBEsol relaxations of the phases in our DFT code (96 atoms): 184 s on 8 vCPUs (AMD EPYC 9755).", "PBEsol single points in our DFT code, with a search for lower electronic states (96 atoms): 111 s on 8 vCPUs (AMD EPYC 9755).", "the phases, bands and saddle relaxed again in LDA, in our DFT code, with steps from PET-MAD (96 atoms): 1,920 s on 8 vCPUs (AMD EPYC 9755).", "tighter LDA relaxations of the phases in our DFT code (96 atoms): 215 s on 8 vCPUs (AMD EPYC 9755).", "LDA single points in our DFT code, with a search for lower electronic states (96 atoms): 212 s on 8 vCPUs (AMD EPYC 9755).", "HSE06 single points in our DFT code, with a search for lower electronic states (96 atoms): 59 s on one H100.", "r²SCAN+rVV10 single points in our DFT code, with a search for lower electronic states and Berry phases (96 atoms): 2,304 s on 8 vCPUs (AMD EPYC 9755).", "r²SCAN single points in our DFT code, with a search for lower electronic states and Berry phases (96 atoms): 2,222 s on 8 vCPUs (AMD EPYC 9755).", "LDA single points in our DFT code, with a search for lower electronic states and Berry phases (96 atoms): 493 s on 8 vCPUs (AMD EPYC 9755)."]}